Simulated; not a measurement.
{"formula": "Ca7Ni4Sn13", "space_group": "P4/m", "property": "surface energy and work function", "of": {"face": "(1 1 0)", "termination": "half a plane of Ca3Sn, with Sn at 0.88 Å beneath it as cut"}, "method": {"name": "r²SCAN on a slab", "program": "dft", "known_error": "In our r²SCAN tests, work functions were 0.2 eV too low on average and up to 0.7 (37 faces of 16 crystals), and five elements' mean surface energies within 21% of measurement; compounds' are untested."}, "notes": ["The slab has no spin, so any moment that Ni would take up at the face is left out.", "The surface stress is rough: in our test on one face of a metal, it went from 0.8 to 1.9 N/m with the mesh and the thickness.", "The cut leaves half of one plane on each side, and a face that ends in a whole plane can have very different values.", "The cut breaks 22.0 Ca–Sn (3.18 to 3.49 Å), 8.3 Ca–Ni (3.36 to 3.42 Å), 5.5 Sn–Sn (3.22 to 3.26 Å), 2.8 Ca–Ca (3.72 Å) and 2.8 Ni–Sn (2.61 Å) bonds per nm², for the two new faces together.", "The slab is bare and stoichiometric. A learned potential (PET-OMat) chose its cut and starting positions, from which r²SCAN relaxed it. A reconstruction may have been missed, and no other thickness was tried.", "The values leave out spin–orbit coupling."], "values": {"surface_energy_J_per_m2": 0.78, "work_function_eV": 3.2, "tensile_surface_stress_averaged_over_directions_N_per_m": 0.9, "outer_atoms_move_out_from_slab_middle_A": {"Ca": {"least": -0.32, "greatest": -0.19}, "Sn": -0.29}}, "structure": {"cell": {"a": 11.209, "c": 4.586}, "sites": [["Ca", "1a", 0, 0, 0], ["Ca", "2f", 0, 0.5, 0.5], ["Ca", "4k", 0.3299, 0.3386, 0.5], ["Ni", "4j", 0.1194, 0.7255, 0], ["Sn", "1c", 0.5, 0.5, 0], ["Sn", "4j", 0.1104, 0.2844, 0], ["Sn", "4j", 0.2134, 0.5192, 0], ["Sn", "4k", 0.076, 0.8091, 0.5]], "relaxed_in": "r²SCAN", "starting_structure": "a measured one from the Crystallography Open Database", "slab": {"atoms": 96, "thickness_A": 15.9, "surface_cell": {"a": 9.17, "b": 15.85, "gamma": 90.0}}}, "ground_state": {"method": "r²SCAN", "program": "dft", "energy_above_hull_meV_per_atom": 1, "magnetic_order": "none"}, "notes_on_the_results": {"notes": ["Another cut of this face gives 0.8 J/m², as the mean of its two sides."]}, "run_times": {"this_property": ["The learned potential PET-OMat, first guess at the structure, which DFT may not use (24 atoms): 12 s on 4 vCPUs (AMD EPYC).", "The learned potential PET-OMat, screening and relaxations of candidate slabs, 3 runs (at most 112 atoms): from 2.1 min (1 face) to 5.9 min (13 faces) on 16 vCPUs (AMD EPYC), summing to 11 min.", "r²SCAN relaxation in a fixed cell, 6 runs (cell with vacuum): from 61 s (24 atoms, 32 k-points, 5 steps) to 4.5 min (96 atoms, 9 k-points, 6 steps) on 16 vCPUs (AMD EPYC), summing to 19 min.", "r²SCAN single point, 11 runs: from 55 s (24 atoms, 60 k-points, cell with vacuum) to 4.2 min (96 atoms, 20 k-points, cell with vacuum) on 16 vCPUs (AMD EPYC), summing to 24 min.", "Together these used 14 vCPU-hours.", "These runs were for 6 cuts of its faces together."]}}